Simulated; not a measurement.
{"material": "amorphous Zr₇₇Zn₁₃Nb₅Te₅ oxide", "nominal_atomic_percent": {"Nb": 1.73, "O": 65.46, "Te": 1.73, "Zn": 4.49, "Zr": 26.6}, "how_its_cells_were_made": "The learned potential PET-MAD-S 1.6 cooled 6 melts of about 100 atoms (starting temperature 3600 to 4300 K) at 80 to 94 K/ps, with its pressure corrected to DFT's, to 45% of their starting temperature, and then to 300 K in a few ps. VASP, in r²SCAN+rVV10 without spin, then relaxed each glass's atoms and volume at 0 K. Springs kept the hot anions from pairing. So fast a quench leaves more disorder than a real glass has, and the composition may really crystallise or unmix.", "cell": "Number 5 of 6. One cell's values scatter about the glass's.", "atoms_in_the_cell": {"O": 65, "Te": 3, "Zn": 5, "Zr": 27}, "structure": {"method": "A learned potential's quench, last relaxed in r²SCAN+rVV10 by our DFT code.", "cubic_cell_side_angstrom": 10.909, "positions_angstrom": {"O": [[0.3, 8.53, 5.62], [8.72, 9.65, 4.67], [6.44, 1.8, 2.53], [2.3, 2.62, 6.89], [8.74, 3.33, 2.91], [5.07, 2.74, 7.63], [6.31, 1.17, 9.39], [3.31, 5.13, 7.21], [4.36, 5.6, 0.29], [0.5, 2.76, 3.52], [0.73, 8.88, 9.64], [6.28, 7.76, 5.08], [0.43, 0.31, 1.19], [9.84, 0.92, 3.72], [2.38, 4.32, 4.84], [7.37, 8.86, 2.54], [3.68, 7.63, 4.69], [1.61, 6.28, 10.78], [10.09, 1.4, 6.29], [8.53, 5.01, 7.97], [8.82, 7.5, 6.97], [0.28, 6.22, 7.2], [8.62, 2.89, 0.26], [5.33, 2.8, 0.24], [8.02, 2.54, 8.02], [8.41, 10.63, 9.93], [8.12, 4.24, 5.47], [3.62, 7.51, 9.4], [10.73, 4.29, 1.71], [4.83, 7.64, 1.81], [9.87, 10.04, 7.5], [0.25, 2.48, 10.88], [3.13, 1.04, 1.92], [2.83, 3.99, 9.65], [9.36, 6.79, 1.52], [7.59, 1.85, 4.79], [4.23, 1.28, 5.26], [6.84, 7.84, 10.5], [7.59, 5.4, 10.58], [10.06, 1.36, 8.95], [6.19, 10.64, 0.89], [1.99, 8.51, 7.41], [7.03, 10.63, 6.79], [3.11, 9.55, 0.1], [6.83, 5.06, 2.34], [9.79, 9.18, 0.58], [10.75, 4.22, 5.57], [4.58, 3.18, 3.47], [4.26, 9.27, 6.47], [1.52, 0.28, 9.15], [1.49, 10.9, 6.24], [5.67, 4.23, 5.53], [6.38, 7.94, 7.69], [1.52, 8.18, 1.56], [8.59, 0.63, 1.56], [9.55, 7.48, 9.38], [1.08, 10.05, 3.8], [0.35, 3.51, 8.3], [9.43, 6.45, 4.24], [5.94, 5.34, 8.4], [3.57, 9.89, 3.43], [10.24, 5.06, 10.35], [5.93, 10.5, 3.98], [2.35, 4.17, 1.83], [4.15, 0.11, 8.3]], "Te": [[1.13, 4.57, 3.29], [4.52, 1.78, 9.24], [4.94, 7.47, 6.44]], "Zn": [[7.67, 8.87, 6.18], [5.19, 0.09, 6.48], [4.26, 3.85, 1.45], [8.76, 7.8, 3.24], [6.12, 6.29, 0.81]], "Zr": [[10.2, 2.06, 1.76], [8.29, 0.51, 8.07], [5.21, 8.62, 3.47], [6.93, 1.54, 0.48], [3.18, 7.51, 0.56], [10.53, 10.46, 5.21], [2.27, 9.13, 5.34], [10.81, 8.2, 7.73], [7.69, 9.33, 0.55], [9.55, 2.71, 4.82], [4.57, 1.03, 3.22], [1.42, 4.57, 6.9], [3.9, 3.23, 5.64], [8.7, 4.89, 1.28], [0.86, 1.4, 7.6], [4.03, 5.5, 9.11], [2.82, 9.52, 8.96], [10.74, 7.37, 0.15], [6.84, 3.95, 7.21], [9.44, 5.81, 6.01], [6.71, 3.58, 3.75], [1.23, 4.22, 10.86], [9.5, 3.46, 9.29], [2.02, 10.23, 1.98], [7.68, 6.78, 8.91], [10.63, 10.66, 10.27], [7.81, 0.22, 3.46]]}}, "density": {"method": "The volume that VASP's r²SCAN+rVV10 gave after the learned potential's quench.", "known_error": "It was 4% from the measured density (root mean square) in 45 oxide glasses and dense films.", "g_per_cm3": 5.39}, "thermal_conductivity": {"method": "Calculated by the harmonic theory of Allen and Feldman, in r²SCAN+rVV10 without spin, by our plane-wave PAW DFT code. That relaxed the cell's atoms again at its volume, to 0.003 eV/Å, and found its force constants by perturbation theory, at 500 eV and Γ. They were interpolated to 4×4×4 wavevectors, with the long-ranged forces of the Born charges. A mode's diffusivity sums its couplings to the others by the heat flux, and we gave that sum's delta function a Gaussian's standard deviation of 1.1 meV, which is four spacings of the lower half of the modes. The modes have Bose–Einstein statistics, and the structure is frozen at every temperature. Anharmonicity, the long free paths of sound waves, any electrons' heat and a film's interfaces are left out.", "known_error": "It usually reads low, and it failed its check on films. For about 55 bulk oxide glasses at room temperature, it gave a median 0.8 of the measured value, and 0.65 to 1.1 for eight in ten. About a quarter of those were measured as diffusivities, which we multiplied by our own heat capacities. For 19 oxide and nitride films the median was 0.8 too, but that range was 0.5 to 1.6, and it predicted the changes between one laboratory's films no better than assuming none. In–Zn and In–Ga–Zn oxides read 0.45 to 0.75, and no oxide of Hf or Zr could be checked. Other temperatures are nearly unchecked, and the cold values can be much lower still, as Si₃N₄'s was at 100 K.", "at_300_k_w_per_m_k": 0.907, "along_x_y_and_z_at_300_k_w_per_m_k": [0.954, 0.887, 0.88], "by_temperature_w_per_m_k": {"100 K": 0.455, "150 K": 0.632, "200 K": 0.758, "250 K": 0.846, "300 K": 0.907, "400 K": 0.982, "500 K": 1.02, "600 K": 1.05}}, "dielectric_response": {"method": "Perturbation theory in r²SCAN+rVV10 by our DFT code, on a shifted 2×2×2 mesh, with the ions' part from the harmonic modes at Γ. One soft mode can dominate that part in a cell.", "known_error": "These weren't themselves checked against measurements. In 356 oxide cells both constants were a median 2% above those of a method in VASP, whose static constant erred by about 25% against measured oxides. That one was 1.6 to 1.8 times too high for five of nine films with much La or Zr, and only 0.4 to 0.6 of the four highest measured constants, those of Nb₂O₅, SrTa₂O₆, LaLuO₃ and a bismuth borate.", "electronic_dielectric_constant": 4.51, "static_dielectric_constant": 23.4, "mean_born_charges_e": {"O": -2.46, "Te": 4.2, "Zn": 2.38, "Zr": 5.02}}, "run_times": ["r²SCAN+rVV10 relaxation, perturbation theory with a field and Allen–Feldman sums in our DFT code (100 atoms): 560 s on 16 vCPUs (AMD EPYC)."]}